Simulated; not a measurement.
{"formula": "LaRhBr", "space_group": "R-3m", "property": "Bader charges", "method": {"name": "r²SCAN+rVV10, with Bader's analysis of the density", "program": "our DFT code", "known_error": "In our tests on over 100 crystals, our DFT code's and VASP's mean charges of an element differed by 0.01 e in the median, and by about 0.3 e at most, in perchlorates, where our DFT code's match a calculation with all the electrons."}, "notes": ["A Bader charge is not an oxidation state: in a salt it's usually smaller, and in an alloy it also counts how the atoms share the space.", "Our own script averages the atoms' charges, and gives any maximum of the density on a bond between two like atoms of a non-metal or metalloid to those atoms.", "Electrons between the atoms, as in an electride, count as an atom's unless the density has a maximum there."], "caution": "The crystal's structure or ground state is in some doubt; see the notes after the results.", "values": {"mean_charges_e": {"La": 1.7, "Rh": -0.97, "Br": -0.73}, "mean_basin_volumes_Å3": {"La": 22.3, "Rh": 22.6, "Br": 39.8}}, "structure": {"cell": {"a": 4.335, "c": 31.447}, "sites": [["La", "6c", 0, 0, 0.0601], ["Rh", "6c", 0, 0, 0.335], ["Br", "6c", 0, 0, 0.2141]], "relaxed_in": "r²SCAN+rVV10", "starting_structure": "a calculated one from the Alexandria database"}, "ground_state": {"method": "r²SCAN+rVV10", "program": "our DFT code", "energy_above_hull_meV_per_atom": 32, "magnetic_order": "none"}, "notes_on_the_results": {"notes": ["The remaining notes are on the crystal's structure and ground state.", "The ground state's bands, in r²SCAN+rVV10, touch or overlap only slightly, and that functional can close a real gap."]}, "run_times": {"this_property": ["Our DFT code, r²SCAN+rVV10 single point with Bader charges (6 atoms, 675 k-points): 28 s on 4 vCPUs (Intel Xeon)."]}}